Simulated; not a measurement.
{"formula": "GaSb", "space_group": "F-43m", "property": "a dopant's or impurity's charge states, levels and formation energy", "of": {"defect": "Rh on Ga's site"}, "series": ["Guests on Ga's site in GaSb (F-43m)", "Rh on Ga's site in different crystals"], "results": {"r²SCAN+rVV10": {"method": {"name": "r²SCAN+rVV10 supercell at one k-point, searched from several starting structures in PBEsol, corrected for its size, and set against HSE06's band edges, with the energies of the states that are stable or nearly so from a larger supercell of 128 atoms at four k-points", "program": "VASP 6.6.1 for the supercells and the alignment of the band edges, and our DFT code for the host's permittivities, gap in HSE06 and competing phases, with our own scripts for the search, the relaxations and the size correction", "known_error": "As it's run here, against 33 measured levels of 4d and 5d metals on a site (21 in Si or Ge), this method was 0.18 eV off on average, or 14% of the gap (35% at worst), and mostly too high, where guessing mid-gap is 26% off. Any that it didn't find in the gap (5) count as at its edge. That passed our mark. The tests of the method as it's run here weren't blind: the calculation, and our rules for which values count, were refined after results on those cases had been seen, though nothing was fitted to them. Formation energies were checked only for 8 interstitial 3d metals in Si, and were 0.43 eV (16%) from measured ones on average, and mostly too low.", "formation_energies": "They are VASP's, all raised by 0.05 eV, which is our DFT code's difference from it on single points at a charge of 0, each with its own elements. That is because VASP's PAW files here are lighter."}, "values": {"host_band_gap_in_HSE06_eV": 0.88, "stable_charges": [0, -1], "transition_levels": [{"charges": "0/-1", "above_valence_band_eV": 0.57, "below_conduction_band_eV": 0.31}], "formation_energy_with_fermi_level_at_valence_band_top_eV": {"+2": 2.96, "0": 2.3, "-1": 2.87, "-2": 3.79, "-3": 5.2}, "formation_energy_with_fermi_level_in_mid_gap_eV": 2.3, "growth_for_these_energies": {"favours_the_defect": "most", "chemical_potentials_from_elements_at_0_K_eV": {"Rh": -1.27, "Ga": -0.26}, "in_equilibrium_with": ["solid RhSb₃ from the Materials Project", "solid Rh₃Ga₅ from the Materials Project"]}, "unpaired_electrons": {"0": 0, "-1": 1}}, "bader_charges": {"method": "Bader's partition of r²SCAN+rVV10's density in our DFT code, on VASP's structures and spins, in units of e. They are usually much smaller than formal charges.", "by_the_cell's_charge": {"0": {"guest": -0.49, "atom_that_it_replaces": 0.37, "nearest_neighbours": [{"element": "Sb", "count": 4, "mean_charge": -0.12, "in_the_perfect_crystal": -0.37}]}, "−1": {"guest": -0.54, "atom_that_it_replaces": 0.37, "nearest_neighbours": [{"element": "Sb", "count": 4, "mean_charge": -0.14, "in_the_perfect_crystal": -0.37}]}}}, "second_code": {"method": "Our DFT code repeated the stable states in r²SCAN+rVV10 as single points on VASP's structures and spins, with its own PAW files and its own energies of the elements. It then searched each for a lower electronic state, with the spin free and the atoms held. The structures, the band edges, any change in a larger supercell and any hydrogen-like estimate are taken from the first calculation, so those aren't checked.", "levels_above_valence_band": {"(0/−1)": {"VASP_eV": 0.57, "dft_eV": 0.56, "difference_as_percent_of_the_gap": -0.2}}, "formation_energy_from_the_elements_in_mid_gap": {"VASP_eV": 1.24, "dft_eV": 1.29, "difference_as_percent": 4.0}, "search_by_charge": {"0": "It found no state more than 0.05 eV lower.", "−1": "It found no state more than 0.05 eV lower."}}, "g0w0": {"method": "Our DFT code ran G₀W₀ from r²SCAN, without spin–orbit coupling, on the host's own cell, with a k-mesh of 4×4×4, and on the defect's closed shells, with the supercell's 54 sites and one k-point. A closed shell's quasiparticle gives the level with the atoms held, and our own code corrects that for the cell's size, taking its charge as a point. VASP's energy of the relaxation that follows is added where an electron leaves, and subtracted where one arrives. A level that takes several electrons at once is the mean of its steps. These levels weren't converged in the cell's size or checked against measurements, and a d or f level can depend strongly on the functional from which G₀W₀ starts.", "host's_gap_eV": 0.86, "levels": {"(0/−1)": {"r²SCAN+rVV10's_level_as_percent_of_HSE06's_gap": 65, "G₀W₀'s_level_above_its_valence_band_eV": 0.61, "as_percent_of_its_gap": 71, "steps": [{"from_charge": 0, "to_charge": -1, "G₀W₀'s_level_with_the_atoms_held_eV": 0.78, "r²SCAN+rVV10's_relaxation_energy_eV": 0.14, "change_in_a_larger_supercell_eV": -0.03}]}}}}, "HSE06": {"method": {"name": "HSE06 supercell at one k-point, with the atoms relaxed from where r²SCAN+rVV10 left them after a search in PBEsol, and also from where the other hybrid did, and corrected for its size, with r²SCAN+rVV10's changes of energy in a larger supercell of 128 atoms at four k-points", "program": "Our DFT code, after the semilocal runs in VASP 6.6.1, with our own scripts for the search, the relaxations and the size correction", "known_error": "As it's run here, against 33 measured levels of 4d and 5d metals on a site (21 in Si or Ge), this method was 0.12 eV off on average, or 10% of the gap (32% at worst), and mostly too high, where guessing mid-gap is 26% off. Any that it didn't find in the gap (6) count as at its edge. That passed our mark. The tests of the method as it's run here weren't blind: the calculation, and our rules for which values count, were refined after results on those cases had been seen, though nothing was fitted to them."}, "values": {"host_band_gap_eV": 0.88, "stable_charges": [0, -1], "transition_levels": [{"charges": "0/-1", "above_valence_band_eV": 0.5, "below_conduction_band_eV": 0.38}], "capture_of_a_carrier": {"check_of_the_relaxation_energy": {"method": "r²SCAN+rVV10 in VASP, on its own structures, corrected for each cell's size", "in_the_first_supercell_at_one_k_point_eV": 0.1, "in_128_atoms_with_four_k_points_eV": 0.05, "note": "With those four the defect's level is a partly filled band, which can hide a real Jahn–Teller distortion, so that cell's value may itself be too low."}, "charge_before": -1, "captures": "hole", "zero_phonon_line_eV": 0.5, "relaxation_energy_eV": 0.14, "mean_phonon_energy_meV": 18, "huang_rhys_factor": 8.2, "classical_barrier_to_nonradiative_capture_eV": 0.22, "emission_peak_if_radiative_eV": 0.36, "emission_width_at_300_K_eV": 0.21}}}, "DD-RSH-CAM": {"method": {"name": "DD-RSH-CAM supercell at one k-point, with the atoms relaxed from where r²SCAN+rVV10 left them after a search in PBEsol, and corrected for its size, with r²SCAN+rVV10's changes of energy in a larger supercell of 128 atoms at four k-points", "program": "Our DFT code, after the semilocal runs in VASP 6.6.1, with our own scripts for the search, the relaxations and the size correction", "known_error": "As it's run here, against 31 measured levels of 4d and 5d metals on a site (21 in Si or Ge), this method was 0.17 eV off on average, or 13% of the gap (32% at worst), and mostly too high, where guessing mid-gap is 25% off. Any that it didn't find in the gap (6) count as at its edge. That passed our mark. It gave no value for 2 more. The tests of the method as it's run here weren't blind: the calculation, and our rules for which values count, were refined after results on those cases had been seen, though nothing was fitted to them."}, "values": {"host_band_gap_eV": 1.01, "stable_charges": [0, -1, -2], "transition_levels": [{"charges": "0/-1", "above_valence_band_eV": 0.49, "below_conduction_band_eV": 0.52}, {"charges": "-1/-2", "above_valence_band_eV": 0.88, "below_conduction_band_eV": 0.14}], "capture_of_a_carrier": {"check_of_the_relaxation_energy": {"method": "r²SCAN+rVV10 in VASP, on its own structures, corrected for each cell's size", "in_the_first_supercell_at_one_k_point_eV": 0.14, "in_128_atoms_with_four_k_points_eV": 0.07, "note": "With those four the defect's level is a partly filled band, which can hide a real Jahn–Teller distortion, so that cell's value may itself be too low."}, "doubt": "In r²SCAN+rVV10 a larger supercell with four k-points makes the relaxation energy 50% lower. With those four the defect's level is a partly filled band, which can hide a real Jahn–Teller distortion, so that cell's value may itself be too low. Neither cell's value is known to be right. This capture's own is the first cell's, so it and the distance, Huang–Rhys factor, barrier and emission that go with it can't be trusted. The zero-phonon line doesn't depend on it.", "charge_before": 0, "captures": "electron", "zero_phonon_line_eV": 0.52, "relaxation_energy_eV": 0.14, "mean_phonon_energy_meV": 17, "huang_rhys_factor": null, "classical_barrier_to_nonradiative_capture_eV": null, "emission_peak_if_radiative_eV": null, "emission_width_at_300_K_eV": null}}}}, "formation_energy_from_the_elements_in_mid_gap": {"about": "The guest comes from its element at 0 K, and any atom that it replaces returns to its own, so no compound limits their chemical potentials. The Fermi level is in the middle of HSE06's gap, and each method has its own lowest charge there. The elements have r²SCAN's structures and magnetic orders in each method, but for weak moments and moves worth under 0.05 eV, and any change that r²SCAN found in a larger supercell is added in each. Unless it's noted otherwise, the r²SCAN and rev-vdW-DF2 values are VASP's, shifted by our DFT code's difference from it on single points in r²SCAN. The HSE06 value comes from the same code and supercells as its levels, with no dispersion forces. The rev-vdW-DF2 value comes from single points in VASP on r²SCAN's structures and spins, at each charge within 0.5 eV of the lowest in r²SCAN. HSE06's and rev-vdW-DF2's formation energies haven't been checked against measurements. HSE06's value rests on elemental Rh, and a hybrid is poorly suited to a metal with partly filled d bands.", "r²SCAN+rVV10": {"program": "VASP, shifted towards our DFT code", "charge": 0, "energy_eV": 1.29}, "HSE06": {"program": "our DFT code", "charge": 0, "energy_eV": 1.08, "by_charge_with_fermi_level_at_valence_band_top_eV": {"0": 1.08, "−1": 1.58}}, "rev-vdW-DF2": {"program": "VASP, shifted towards our DFT code", "charge": 0, "energy_eV": 1.06}, "agreement": {"on_the_sign": "they agree", "spread_eV": 0.23, "spread_as_percent_of_the_mean_size": 20}}, "explaining_quantities": {"about": "These are for the first supercell, and the charges that came out stable, except those whose energy is only an estimate. Each functional relaxes from the last one's structure, and stops once it's predicted to gain under 8 meV more (16 in r²SCAN, after its first step), so distances may be a few hundredths of an Å off its own minimum, or still the last one's. One k-point can split bonds that should be equal, by as much as 6% for a soft centre in a narrow gap, and so a splitting of that size doesn't show a real distortion. A guest's move off its site may be false too. Orbitals are Kohn–Sham ones at the supercell's one k-point, which misses the band edges, and count from that functional's own valence-band top with no correction for the cell's charge, so they aren't transition levels. The nearest atoms needn't all be bonded.", "host_band_edges_on_r²SCAN+rVV10's_structure_with_the_mean_potentials_aligned": {"r²SCAN+rVV10": {"valence_band_top_eV": 0.0, "conduction_band_bottom_eV": 0.5}, "HSE06": {"valence_band_top_eV": -0.2, "conduction_band_bottom_eV": 0.67}}, "host_static_permittivity_in_r²SCAN_principal_values": [16.3, 16.3, 16.3], "r²SCAN+rVV10": {"moments_and_shares": "within VASP's atomic spheres", "nearest_atoms_of_the_replaced_atom_Å": {"Sb": [2.64, 2.64, 2.64, 2.64]}, "by_charge": {"0": {"nearest_atoms_Å": {"Sb": [2.52, 2.53, 2.56, 2.56]}, "guest_off_its_site_Å": 0.21, "largest_move_of_a_host_atom_Å": 0.27, "the_cell's_moment_μB": 0, "highest_filled_orbital": {"eV": -0.35, "percent_on_the_guest": 17}, "lowest_empty_orbital": {"eV": 0.43, "percent_on_the_guest": 41}}, "-1": {"nearest_atoms_Å": {"Sb": [2.52, 2.53, 2.53, 2.53]}, "guest_off_its_site_Å": 0.15, "largest_move_of_a_host_atom_Å": 0.21, "the_cell's_moment_μB": 1, "moment_on_the_guest_μB": 0.42, "highest_filled_orbital": {"eV": 0.24, "percent_on_the_guest": 40}, "lowest_empty_orbital": {"eV": 0.61, "percent_on_the_guest": 46}}}}, "HSE06": {"moments_and_shares": "Hirshfeld's and Voronoi's, in our DFT code", "nearest_atoms_of_the_replaced_atom_Å": {"Sb": [2.64, 2.64, 2.64, 2.64]}, "by_charge": {"0": {"nearest_atoms_Å": {"Sb": [2.51, 2.53, 2.55, 2.55]}, "guest_off_its_site_Å": 0.25, "largest_move_of_a_host_atom_Å": 0.28, "the_cell's_moment_μB": 0, "highest_filled_orbital": {"eV": -0.39, "percent_on_the_guest": 6}, "lowest_empty_orbital": {"eV": 0.79, "percent_on_the_guest": 29}}, "-1": {"nearest_atoms_Å": {"Sb": [2.52, 2.53, 2.53, 2.53]}, "guest_off_its_site_Å": 0.17, "largest_move_of_a_host_atom_Å": 0.23, "the_cell's_moment_μB": 1, "moment_on_the_guest_μB": 0.51, "highest_filled_orbital": {"eV": 0.13, "percent_on_the_guest": 24}, "lowest_empty_orbital": {"eV": 0.97, "percent_on_the_guest": 28}}}}, "DD-RSH-CAM": {"moments_and_shares": "Hirshfeld's and Voronoi's, in our DFT code", "nearest_atoms_of_the_replaced_atom_Å": {"Sb": [2.64, 2.64, 2.64, 2.64]}, "by_charge": {"0": {"nearest_atoms_Å": {"Sb": [2.5, 2.51, 2.54, 2.54]}, "guest_off_its_site_Å": 0.26, "largest_move_of_a_host_atom_Å": 0.3, "the_cell's_moment_μB": 0, "highest_filled_orbital": {"eV": -0.36, "percent_on_the_guest": 6}, "lowest_empty_orbital": {"eV": 0.8, "percent_on_the_guest": 28}}, "-1": {"nearest_atoms_Å": {"Sb": [2.52, 2.52, 2.52, 2.52]}, "guest_off_its_site_Å": 0.17, "largest_move_of_a_host_atom_Å": 0.24, "the_cell's_moment_μB": 1, "moment_on_the_guest_μB": 0.65, "highest_filled_orbital": {"eV": 0.09, "percent_on_the_guest": 21}, "lowest_empty_orbital": {"eV": 0.92, "percent_on_the_guest": 24}}, "-2": {"nearest_atoms_Å": {"Sb": [2.52, 2.52, 2.55, 2.55]}, "guest_off_its_site_Å": 0.2, "largest_move_of_a_host_atom_Å": 0.22, "the_cell's_moment_μB": 2, "moment_on_the_guest_μB": 1.11, "highest_filled_orbital": {"eV": 0.39, "percent_on_the_guest": 16}, "lowest_empty_orbital": {"eV": 1.38, "percent_on_the_guest": 31}}}}}, "structure": {"host": {"relaxed_in": "r²SCAN+rVV10", "relaxed_by": "our DFT code", "cell": {"a": 6.105}, "sites": [["Ga", "4a", 0, 0, 0], ["Sb", "4c", 0.25, 0.25, 0.25]], "starting_structure": "a calculated one from the Materials Project"}, "defect_in_r²SCAN+rVV10": {"supercell_vectors_Å": [[9.157, 0.0, -9.157], [0.0, 9.157, -9.157], [9.157, 9.157, 0.0]], "the_16_nearest_atoms_from_the_guest_by_charge_Å": {"0": [["Sb", -1.6, 1.08, -1.61], ["Sb", 1.6, 1.11, 1.61], ["Sb", -1.42, -1.57, 1.43], ["Sb", 1.42, -1.58, -1.42], ["Ga", -3.04, 2.77, -0.04], ["Ga", -0.05, 2.77, -3.05], ["Ga", 3.05, 2.78, 0.06], ["Ga", 0.07, 2.78, 3.07], ["Ga", 3.05, -0.15, -3.04], ["Ga", -3.04, -0.14, 3.05], ["Ga", -3.02, -3.18, 0.02], ["Ga", 0.02, -3.18, -3.02], ["Ga", 3.02, -3.18, 0.0], ["Ga", -0.01, -3.18, 3.03], ["Ga", 3.16, -0.26, 3.15], ["Ga", -3.17, -0.26, -3.16]], "-1": [["Sb", -1.55, 1.23, -1.57], ["Sb", 1.54, 1.25, 1.56], ["Sb", 1.38, -1.59, -1.41], ["Sb", -1.39, -1.59, 1.4], ["Ga", -3.04, 2.86, -0.07], ["Ga", 3.04, 2.86, 0.07], ["Ga", -0.07, 2.87, -3.05], ["Ga", 0.07, 2.87, 3.06], ["Ga", 3.0, -0.12, -3.0], ["Ga", -3.0, -0.12, 3.0], ["Ga", 3.01, -3.15, -0.02], ["Ga", -3.02, -3.15, 0.02], ["Ga", -0.02, -3.16, 3.03], ["Ga", 0.02, -3.16, -3.03], ["Ga", 3.09, -0.15, 3.1], ["Ga", -3.11, -0.15, -3.11]]}}}, "notes": {"on all the methods": ["Charges from +2 to −4 were calculated, in a supercell of 54 atoms whose images lie 12.9 Å apart. There, at one mean-value k-point, away from Γ, VASP relaxed 51 defect structures with PBEsol, and then, with r²SCAN+rVV10, the best at each charge that the defect held. A relaxation stops, often at its first step in the second functional, once it is predicted to gain under 4 meV more in the first or 8 meV in the second (16 after its first step), and that gain is counted. One that runs out of steps may have up to 50 meV left. The size correction (after Kumagai and Oba) uses a static permittivity of 16.3. Across a direct gap of only 0.53 eV that permittivity may be too large, and so the correction too small. Of the structures in PBEsol, 24 began from random distortions, at charges of +1, 0, −1 and −2, and two of these came to no usable end. Where PBEsol left other forms near the best there, the lowest few were relaxed in r²SCAN+rVV10 too. That stage found no clearly lower state that is counted.", "An electron that might trap itself beside it wasn't sought.", "Only the nearest neighbours are listed, so longer bonds may be left out.", "Every value leaves out spin–orbit coupling, which in r²SCAN+rVV10 narrows the host's gap by 0.22 eV (42%).", "The host was relaxed with its symmetry kept. On a coarser k-mesh that both codes took, VASP's gap with the supercell's PAW files differs from our DFT code's in HSE06 by +0.007 eV (+0.8%), and in DD-RSH-CAM by +0.060 eV (+5.9%). The conduction-band bottom is set by our DFT code's gap, so depths below it from VASP's cells would change by as much against VASP's own.", "DD-RSH-CAM's share of exact exchange comes from the electronic permittivity in r²SCAN, and wasn't made self-consistent. Fitted to the screening in the random-phase approximation on r²SCAN's bands, its inverse range is 1.16 Å⁻¹.", "The search can still miss a lower structure. In 91 settled defects of a random sample, twelve further random starting structures at each charge that they held lowered the least energy at some Fermi level by over 0.1 eV in 11, in r²SCAN's first supercell. The median of those falls was 0.4 eV (17% of the gap), and the largest 1.9 eV. Counting unstable charges too, 27 of 424 states fell by over 0.1 eV. This record's values include no such further random structures.", "To scale any error here, 0.1 eV is 11% of this crystal's gap in HSE06. The tests and other runs of ours that the methods' notes cite mostly used earlier builds of the programs."], "on r²SCAN+rVV10": ["Aligned by the mean electrostatic potential, HSE06's valence-band top lies 0.20 eV below r²SCAN+rVV10's, and its conduction-band bottom 0.18 eV above r²SCAN+rVV10's, whose gap is 0.50 eV with the supercell's settings. Unless it is said below, a deep level stays put while those edges move, so its depth changes by that edge's shift.", "With r²SCAN+rVV10, VASP also relaxed the states that are stable or nearly so in a larger supercell, of 128 atoms whose images lie 17.3 Å apart, and corrected them likewise. That changed their energies by +0.16 eV at +1, +0.31 eV at 0, +0.28 eV at −1 and +0.28 eV at −2. In that cell they and the perfect crystal were last relaxed with four k-points in place of one, which by itself changed their energies by up to 0.15 eV, except that a state with a trapped or a widely spread carrier kept one, and takes that change from a state without it. The results include those changes, while the structures and the relaxation that follows a capture are the first cell's. Any other charge takes the change of the nearest one that was repeated. Counting from the valence-band top, the first cell alone gave (0/−1) at 0.60 eV. A still larger cell might move the formation energy by up to as much again, either way.", "No positive state was found to be stable in the gap (though the crossing (+1/0) lies only 0.12 eV inside the valence band).", "At a charge of 0, it has 4 Sb at 2.52 to 2.56 Å, where Ga had 4 Sb at 2.64 Å. At a charge of −1, with one unpaired electron and 59% of the atoms' spin on one Rh, it has 4 Sb at 2.53 Å, where Ga had 4 Sb at 2.64 Å.", "At a charge of −1 the defect can capture a hole from the valence-band top, which frees 0.57 eV. The atoms then move, by 3.2 amu^½ Å in mass-weighted distance, and give 0.10 eV to phonons, so the emission peaks at 0.47 eV. By the forces that set off that motion, the phonons' mean energy is 18 meV, and so the Huang–Rhys factor is 5.6. That makes the band 0.10 eV wide at half its height in the cold, and 0.17 eV at 300 K. The two states' parabolas cross 0.56 eV up, which is the classical barrier to capture without light. Any error in HSE06's gap passes into these energies. Stiff modes rule the phonons' mean energy, so the Huang–Rhys factor is a lower bound. This isn't the light of a transition within Rh's own d or f shells, which wasn't calculated. In our tests of an earlier version of this method in GaN, emission peaks were 0.15 to 0.9 eV too low, or 4 to 26% of its gap.", "Where Rh has a partly filled d or f shell, its levels are less sure, since r²SCAN misplaces such a shell. No sure result came of the search for a distortion that traps a hole at a charge of 0, so a lower state at a charge of +1 may have been missed.", "These numbers aren't settled, and are only for information. With the Fermi level at the valence-band top, the formation energy came out at 2.42 eV at a charge of +1 and 6.96 eV at −4.", "At a charge of +2, where it isn't stable, the last carriers may be the band's own, which only so small a cell holds near the defect.", "The chemical potentials rest on energies at 0 K in r²SCAN+rVV10, by our DFT code, of the elements, the host and any competing phases, each relaxed within its symmetry and searched for lower magnetic states in small cells. Those phases were picked from lists of known and predicted crystals by earlier calculations and learned potentials' estimates, so one may have been missed. Unmeasured cells that seem to be only the host with a little of the guest weren't counted."], "on HSE06": ["Our DFT code then relaxed the perfect cell and nine of the defect's structures in HSE06, on the same lattice but without dispersion forces. The perfect cell's atoms hardly moved. The valence-band top is the perfect cell's highest level, moved by HSE06's step from its k-point to the true top, and the gap of 0.9 eV is HSE06's by our DFT code.", "At each structure's end our DFT code searched for a lower electronic state, with the net spin free. The atoms were held in that search, so it can miss a state that is lower only once they have moved. For the states that count it found none more than 0.03 eV lower.", "At a charge of −2 the defect was also relaxed from the structure and spin that it has in DD-RSH-CAM, which gave no clearly lower state that it holds tightly.", "With r²SCAN+rVV10, VASP also relaxed the states that are stable or nearly so in a larger supercell, of 128 atoms whose images lie 17.3 Å apart, and corrected them likewise. That changed their energies by +0.16 eV at +1, +0.31 eV at 0, +0.28 eV at −1 and +0.28 eV at −2. In that cell they and the perfect crystal were last relaxed with four k-points in place of one, which by itself changed their energies by up to 0.15 eV, except that a state with a trapped or a widely spread carrier kept one, and takes that change from a state without it. HSE06 wasn't run in that cell, and its energies at those charges are given the same changes. Any other charge takes the change of the nearest one that was repeated.", "As the Fermi level rises through the gap, the defect's charge goes from 0 to −1. (0/−1) lies 0.50 eV above the valence-band top and 0.38 eV below the conduction-band bottom. No positive state was found to be stable in the gap (though the crossing (+1/0) lies only 0.05 eV inside the valence band).", "Counting from the valence-band top, the study from r²SCAN+rVV10's energies, in the same gap, has (0/−1) at 0.57 eV.", "At a charge of 0, it has 4 Sb at 2.51 to 2.55 Å, where Ga had 4 Sb at 2.64 Å. At a charge of −1, with one unpaired electron and 49% of the atoms' spin on one Rh, it has 4 Sb at 2.53 Å, where Ga had 4 Sb at 2.64 Å.", "The defect's own relaxation in HSE06 gained 0.01 eV at +2, 0.00 eV at +1, 0.01 eV at 0, 0.01 eV at −1, 0.01 eV at −2, 0.00 eV at −3 and 0.01 eV at −4.", "At a charge of −1 the defect can capture a hole from the valence-band top, which frees 0.50 eV. The atoms then move, by 3.6 amu^½ Å in mass-weighted distance, and give 0.14 eV to phonons, so the emission peaks at 0.36 eV. By the forces that set off that motion, the phonons' mean energy is 18 meV, and so the Huang–Rhys factor is 8.2. That makes the band 0.12 eV wide at half its height in the cold, and 0.21 eV at 300 K. The two states' parabolas cross 0.22 eV up, which is the classical barrier to capture without light. Any error in HSE06's gap passes into these energies. Stiff modes rule the phonons' mean energy, so the Huang–Rhys factor is a lower bound. This isn't the light of a transition within Rh's own d or f shells, which wasn't calculated. This hybrid's light, as it's calculated here, wasn't checked against measurement.", "Where Rh has a partly filled d or f shell, its levels are less sure, since its starting structures and spins come from semilocal functionals, and a hybrid too can misplace such a shell. No sure result came of the search for a distortion that traps a hole at a charge of 0, so a lower state at a charge of +1 may have been missed."], "on DD-RSH-CAM": ["Our DFT code then relaxed the perfect cell and eight of the defect's structures in DD-RSH-CAM, on the same lattice but without dispersion forces. The perfect cell's atoms hardly moved. The valence-band top is the perfect cell's highest level, moved by DD-RSH-CAM's step from its k-point to the true top, and the gap of 1.0 eV is DD-RSH-CAM's by our DFT code. DD-RSH-CAM's share of exact exchange falls from 100% at short range to 7% at long range, which is the inverse of the crystal's electronic permittivity, and is half way between at 0.4 Å.", "At each structure's end our DFT code searched for a lower electronic state, with the net spin free. The atoms were held in that search, so it can miss a state that is lower only once they have moved. For the states that count it found none more than 0.03 eV lower.", "With r²SCAN+rVV10, VASP also relaxed the states that are stable or nearly so in a larger supercell, of 128 atoms whose images lie 17.3 Å apart, and corrected them likewise. That changed their energies by +0.16 eV at +1, +0.31 eV at 0, +0.28 eV at −1 and +0.28 eV at −2. In that cell they and the perfect crystal were last relaxed with four k-points in place of one, which by itself changed their energies by up to 0.15 eV, except that a state with a trapped or a widely spread carrier kept one, and takes that change from a state without it. DD-RSH-CAM wasn't run in that cell, and its energies at those charges are given the same changes. Any other charge takes the change of the nearest one that was repeated.", "As the Fermi level rises through the gap, the defect's charge goes from 0 to −1, then −2. (0/−1) lies 0.49 eV above the valence-band top and 0.52 eV below the conduction-band bottom. (−1/−2) lies 0.88 eV above the valence-band top and 0.14 eV below the conduction-band bottom. No positive state was found to be stable in the gap (though the crossing (+1/0) lies only 0.04 eV inside the valence band).", "Counting from the valence-band top, the study from r²SCAN+rVV10's energies, in HSE06's gap of 0.9 eV, has (0/−1) at 0.57 eV. That puts (0/−1) 0.31 eV below HSE06's conduction-band bottom.", "At a charge of 0, it has 4 Sb at 2.50 to 2.54 Å, where Ga had 4 Sb at 2.64 Å, and lies 0.3 Å off the site. At a charge of −1, with one unpaired electron and 59% of the atoms' spin on one Rh, it has 4 Sb at 2.52 Å, where Ga had 4 Sb at 2.64 Å. At a charge of −2, with two unpaired electrons and 55% of the atoms' spin on one Rh, it has 4 Sb at 2.52 to 2.55 Å, where Ga had 4 Sb at 2.64 Å.", "The defect's own relaxation in DD-RSH-CAM gained 0.01 eV at +2, 0.01 eV at +1, 0.02 eV at 0, 0.01 eV at −1, 0.02 eV at −2, 0.01 eV at −3 and 0.01 eV at −4.", "At a charge of 0 the defect can capture an electron from the conduction-band bottom, which frees 0.52 eV. The atoms then move, by 3.8 amu^½ Å in mass-weighted distance, and give 0.14 eV to phonons. By the forces that set off that motion, the phonons' mean energy is 17 meV. Any error in DD-RSH-CAM's gap passes into these energies. This isn't the light of a transition within Rh's own d or f shells, which wasn't calculated. This hybrid's light, as it's calculated here, wasn't checked against measurement. In r²SCAN+rVV10 a larger supercell with four k-points makes the relaxation energy 50% lower. With those four the defect's level is a partly filled band, which can hide a real Jahn–Teller distortion, so that cell's value may itself be too low. Neither cell's value is known to be right. This capture's own is the first cell's, so it and the distance, Huang–Rhys factor, barrier and emission that go with it can't be trusted. The zero-phonon line doesn't depend on it.", "Where Rh has a partly filled d or f shell, its levels are less sure, since its starting structures and spins come from semilocal functionals, and a hybrid too can misplace such a shell. That near the conduction-band bottom, and at so high a charge, (−1/−2) may not lie in the gap at all, given the error of the correction for the cell's size. No sure result came of the search for a distortion that traps a hole at a charge of 0, so a lower state at a charge of +1 may have been missed."]}, "run_times": ["HSE06 single point, with a search for lower states, in our DFT code, 2 runs (54 atoms): 275 to 366 s each on 8 vCPUs (AMD EPYC, Intel Xeon).", "HSE06 relaxation, with a search for lower states, in our DFT code, 10 runs (54 atoms): 132 to 1,510 s each on 8 vCPUs (AMD EPYC, Intel Xeon).", "HSE06 band edges of the host in our DFT code (2 atoms): 5 s on 16 vCPUs (AMD EPYC).", "DD-RSH-CAM single point, with a search for lower states, in our DFT code, 2 runs (54 atoms): 374 to 663 s each on 8 vCPUs (AMD EPYC).", "DD-RSH-CAM relaxation, with a search for lower states, in our DFT code, 9 runs (54 atoms): 316 to 1,601 s each on 8 vCPUs (AMD EPYC, Intel Xeon).", "DD-RSH-CAM band edges of the host in our DFT code (2 atoms): 7 s on 16 vCPUs (AMD EPYC).", "HSE06 single point of a reference in our DFT code, 2 runs (1 to 4 atoms): 16 to 24 s each on 8 vCPUs (AMD EPYC).", "r²SCAN+rVV10 single point, with a search for lower states, in our DFT code, 3 runs (54 atoms): 95 to 168 s each on 8 vCPUs (AMD EPYC, Intel Xeon).", "r²SCAN+rVV10 single point of a reference in our DFT code, 2 runs (1 to 4 atoms): 3 to 4 s each on 8 vCPUs (AMD EPYC).", "G₀W₀ of the host in our DFT code (2 atoms): 16 s on 16 vCPUs (Intel Xeon).", "G₀W₀ of a doped supercell in our DFT code (54 atoms): 83 s on 16 vCPUs (AMD EPYC)."]}